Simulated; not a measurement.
{"material": "amorphous La₀.₉Hf₀.₁O₀.₉₄N₀.₄ on 4H-SiC", "family": "amorphous insulators on GaN and silicon carbide", "design": {"channel": "4H-SiC", "host": "La", "guest": "Hf", "share": 0.1, "nitrogen": 0.3}, "what": "one cell of amorphous La₀.₉Hf₀.₁O₀.₉₄N₀.₄", "formula": "Hf4La36N16O38", "method": "Quenched from the melt with the learned potential PET-MAD, which also gave the vibrations, and relaxed with its cell in r²SCAN (our DFT code). The gap with vibrations is from one snapshot, so its difference from the gap at rest is noisy. A gap is at Γ. It passes over one filled level for every 20 anions, and up to as many empty ones that are spread over fewer than ten atoms. The optical permittivity is from r²SCAN in VASP.", "check_against_measurements": {"summary": "Barriers for holes were compared with 18 photoemission values from three groups, mostly of simple oxides on GaN. A change of insulator within one group's values was 0.63 eV off, against 1.03 eV for predicting no change, but among the metal oxides alone it was hardly better than predicting no change. Barriers for electrons failed the same check (1.6 eV off, no better than no change), and oxynitrides, the interface's own dipole and the other properties are unchecked.", "properties": {"barrier for holes": {"bar": "missed, with an error in a change of 0.63 eV, where 0.5 was allowed and predicting no change gives 1.03", "least_change_taken_as_resolved": "0.65 eV"}}, "failed": {"barrier for electrons": "an error in a change of 1.63 eV, against a bar of 0.50 and 1.60 for predicting no change"}}, "known_limit": "Against 12 measured cases on GaN and SiC, ten of this method's conduction edges were within about 0.8 eV, as often high as low. MgO's was about 3 eV too low, and that of an oxide of Al and Ti 1.5 eV too high. So a change in the barrier for electrons between insulators was no better than predicting none.", "caveats": ["By our own rule, a cell is partly crystallised if its cations' strongest Bragg peak is over half a perfect crystal's. Glassy ones have 0.15 to 0.4 of it, and some lie between.", "The hybrid's gaps of these glasses can miss those of real films by about 2 eV either way. Silica's is 9.9 eV against a measured 8.9 (Afanas'ev and Stesmans, 2000), and MgO's barriers on GaN are 2.3 eV for holes and 0.1 for electrons, against a measured 1.2 and 2.8 (Supardan and colleagues, 2019)."], "quench_ps": 13.8, "partly_crystallised": false, "density_g_cm3": 6.065, "optical_permittivity_zz": 4.873, "gap_ev": {"r2scan": 2.108, "hse06": 2.828, "dielectric_dependent_pbe0": 3.246, "dielectric_dependent_pbe0_with_vibrations": 3.119}, "cations": {"Hf": {"anions_around": 4.75, "median_bond_angstrom": 2.1}, "La": {"anions_around": 5.639, "median_bond_angstrom": 2.454}}, "largest_force_left_ev_angstrom": 0.032, "structure_from_learned_potential": {"lattice_angstrom": [[12.161, 0.0, 0.0], [0.0, 12.161, 0.0], [0.0, 0.0, 12.161]], "sites_fractional": [["La", 0.5613, 0.8176, 0.8235], ["La", 0.9641, 0.7801, 0.1723], ["N", 0.8314, 0.057, 0.7662], ["Hf", 0.0204, 0.6417, 0.8496], ["O", 0.4665, 0.6502, 0.8162], ["N", 0.7679, 0.6855, 0.2206], ["N", 0.4053, 0.7821, 0.3182], ["La", 0.7774, 0.2538, 0.4422], ["O", 0.9373, 0.5551, 0.7225], ["La", 0.158, 0.8599, 0.6699], ["N", 0.2954, 0.5928, 0.0546], ["O", 0.5356, 0.786, 0.0257], ["La", 0.2728, 0.9248, 0.272], ["La", 0.3148, 0.6198, 0.2455], ["O", 0.8817, 0.3128, 0.6286], ["O", 0.424, 0.474, 0.5667], ["O", 0.5264, 0.3945, 0.0505], ["N", 0.1789, 0.4952, 0.3442], ["O", 0.6678, 0.4161, 0.4413], ["La", 0.8922, 0.3938, 0.8144], ["Hf", 0.9174, 0.9203, 0.4414], ["O", 0.3724, 0.1541, 0.0277], ["La", 0.0125, 0.1491, 0.3378], ["N", 0.2596, 0.7215, 0.5658], ["La", 0.8073, 0.5529, 0.3499], ["O", 0.2972, 0.9258, 0.0714], ["La", 0.5455, 0.339, 0.5869], ["O", 0.3213, 0.4058, 0.8434], ["O", 0.3511, 0.9837, 0.4757], ["La", 0.5329, 0.1054, 0.3563], ["Hf", 0.7635, 0.264, 0.134], ["La", 0.9814, 0.1384, 0.6624], ["La", 0.3004, 0.2174, 0.1957], ["La", 0.8695, 0.7152, 0.631], ["O", 0.1926, 0.4513, 0.6204], ["N", 0.3646, 0.219, 0.563], ["N", 0.9493, 0.9477, 0.2832], ["La", 0.0038, 0.2028, 0.0002], ["O", 0.3382, 0.1637, 0.8054], ["O", 0.9378, 0.3549, 0.3816], ["La", 0.4772, 0.5787, 0.9989], ["La", 0.2913, 0.3824, 0.4564], ["La", 0.121, 0.6758, 0.4272], ["N", 0.1972, 0.1167, 0.3333], ["O", 0.6204, 0.145, 0.5379], ["N", 0.9931, 0.7825, 0.7551], ["La", 0.1828, 0.4592, 0.9668], ["O", 0.7425, 0.8195, 0.7529], ["O", 0.4064, 0.0626, 0.2275], ["O", 0.9646, 0.5814, 0.2134], ["O", 0.1791, 0.6202, 0.8403], ["O", 0.817, 0.2821, 0.9603], ["La", 0.2293, 0.7647, 0.988], ["La", 0.4533, 0.0798, 0.6797], ["La", 0.4517, 0.2825, 0.9149], ["N", 0.6733, 0.2148, 0.2759], ["O", 0.0311, 0.7475, 0.9858], ["O", 0.5335, 0.9039, 0.6435], ["O", 0.5451, 0.0159, 0.8652], ["O", 0.0499, 0.2825, 0.8167], ["La", 0.57, 0.4049, 0.2501], ["La", 0.0141, 0.4254, 0.5472], ["La", 0.2442, 0.0372, 0.9137], ["La", 0.5867, 0.7631, 0.2163], ["La", 0.2206, 0.2795, 0.7132], ["O", 0.675, 0.1239, 0.0538], ["N", 0.9823, 0.5032, 0.9495], ["O", 0.273, 0.8714, 0.8323], ["O", 0.0274, 0.8258, 0.5164], ["N", 0.7695, 0.4268, 0.1839], ["N", 0.8926, 0.0759, 0.4949], ["O", 0.0543, 0.0343, 0.9372], ["O", 0.5023, 0.5831, 0.1979], ["La", 0.8226, 0.5651, 0.0745], ["La", 0.4212, 0.8071, 0.5049], ["Hf", 0.2436, 0.1126, 0.5039], ["La", 0.9062, 0.9054, 0.8804], ["N", 0.1696, 0.0595, 0.6478], ["O", 0.7834, 0.8452, 0.497], ["O", 0.1454, 0.3069, 0.094], ["O", 0.6088, 0.958, 0.2347], ["N", 0.908, 0.1934, 0.1704], ["O", 0.8411, 0.8861, 0.0573], ["La", 0.785, 0.0108, 0.1826], ["La", 0.7197, 0.9789, 0.6218], ["O", 0.4237, 0.3001, 0.3198], ["La", 0.4961, 0.0001, 0.067], ["La", 0.32, 0.5792, 0.6984], ["La", 0.0391, 0.4177, 0.2309], ["La", 0.6984, 0.1477, 0.8673], ["O", 0.9458, 0.5987, 0.4787], ["O", 0.1232, 0.2523, 0.5215], ["O", 0.1606, 0.7585, 0.2461], ["O", 0.5655, 0.2507, 0.7586]]}, "structure_after_r2scan": {"lattice_angstrom": [[12.157, -0.372, -0.112], [-0.372, 12.237, -0.098], [-0.112, -0.098, 12.061]], "sites_fractional": [["La", 0.5665, 0.8241, 0.8283], ["La", 0.9539, 0.76, 0.1496], ["N", 0.8365, 0.063, 0.7678], ["Hf", 0.0198, 0.6441, 0.8528], ["O", 0.4696, 0.6575, 0.8144], ["N", 0.7531, 0.6565, 0.1808], ["N", 0.4088, 0.7879, 0.3138], ["La", 0.7715, 0.2578, 0.4502], ["O", 0.9264, 0.5526, 0.7292], ["La", 0.1621, 0.8577, 0.6638], ["N", 0.2944, 0.5871, 0.0592], ["O", 0.5204, 0.7882, 0.0273], ["La", 0.2703, 0.9217, 0.2701], ["La", 0.3162, 0.6125, 0.2513], ["O", 0.8885, 0.3079, 0.6293], ["O", 0.4243, 0.482, 0.5716], ["O", 0.5775, 0.4233, 0.0391], ["N", 0.1556, 0.4933, 0.3606], ["O", 0.6622, 0.4154, 0.4412], ["La", 0.8961, 0.389, 0.8164], ["Hf", 0.9138, 0.9101, 0.4347], ["O", 0.3837, 0.1674, 0.032], ["La", 0.0155, 0.1567, 0.3469], ["N", 0.2581, 0.7203, 0.5604], ["La", 0.8012, 0.5624, 0.3405], ["O", 0.2966, 0.9382, 0.0723], ["La", 0.5402, 0.3493, 0.589], ["O", 0.3359, 0.413, 0.8589], ["O", 0.3526, 0.9851, 0.4919], ["La", 0.5464, 0.0719, 0.3625], ["Hf", 0.7602, 0.2524, 0.1448], ["La", 0.987, 0.1392, 0.6595], ["La", 0.2957, 0.2127, 0.196], ["La", 0.8673, 0.7088, 0.6291], ["O", 0.1943, 0.4455, 0.6317], ["N", 0.3698, 0.227, 0.559], ["N", 0.9407, 0.9154, 0.2738], ["La", 0.0009, 0.2004, 0.0039], ["O", 0.3539, 0.1725, 0.8053], ["O", 0.9409, 0.3402, 0.3858], ["La", 0.4705, 0.5829, 0.9957], ["La", 0.2844, 0.3893, 0.4563], ["La", 0.1027, 0.6761, 0.4059], ["N", 0.1958, 0.1075, 0.3363], ["O", 0.6213, 0.1335, 0.5475], ["N", 0.9957, 0.7803, 0.7502], ["La", 0.1773, 0.456, 0.965], ["O", 0.7458, 0.8211, 0.7506], ["O", 0.4118, 0.0696, 0.2368], ["O", 0.9711, 0.6033, 0.26], ["O", 0.1755, 0.6181, 0.8412], ["O", 0.8126, 0.2906, 0.9723], ["La", 0.2384, 0.7654, 0.9979], ["La", 0.4593, 0.0801, 0.6754], ["La", 0.4674, 0.2937, 0.9175], ["N", 0.6585, 0.2161, 0.2838], ["O", 0.0419, 0.7612, 0.9775], ["O", 0.5361, 0.9044, 0.6475], ["O", 0.5442, 0.0199, 0.8647], ["O", 0.0608, 0.295, 0.8297], ["La", 0.5685, 0.4059, 0.2528], ["La", 0.0175, 0.4316, 0.5469], ["La", 0.2496, 0.0398, 0.9061], ["La", 0.5863, 0.7588, 0.2102], ["La", 0.2309, 0.2812, 0.7195], ["O", 0.673, 0.1215, 0.0536], ["N", 0.9763, 0.5129, 0.9599], ["O", 0.2756, 0.8735, 0.8325], ["O", 0.0226, 0.8238, 0.5125], ["N", 0.7898, 0.4171, 0.1976], ["N", 0.8936, 0.0671, 0.4892], ["O", 0.0622, 0.0451, 0.9345], ["O", 0.4969, 0.5801, 0.2034], ["La", 0.7718, 0.5193, 0.0492], ["La", 0.4205, 0.8063, 0.5052], ["Hf", 0.2458, 0.1127, 0.5066], ["La", 0.9146, 0.9074, 0.871], ["N", 0.1748, 0.0618, 0.6553], ["O", 0.7771, 0.8326, 0.4879], ["O", 0.1382, 0.3082, 0.1028], ["O", 0.6148, 0.953, 0.2284], ["N", 0.9004, 0.1805, 0.1747], ["O", 0.8354, 0.8811, 0.0387], ["La", 0.7958, 0.9966, 0.173], ["La", 0.7252, 0.9708, 0.6202], ["O", 0.3885, 0.3564, 0.2915], ["La", 0.4965, 0.0092, 0.0701], ["La", 0.3175, 0.5878, 0.698], ["La", 0.0201, 0.4269, 0.2287], ["La", 0.7012, 0.1499, 0.8653], ["O", 0.9377, 0.5925, 0.4879], ["O", 0.1262, 0.2441, 0.5213], ["O", 0.1711, 0.7543, 0.2188], ["O", 0.58, 0.2668, 0.7619]]}, "run_times": ["r²SCAN and HSE06 on the channel's crystal in our DFT code (8 atoms): 8 s on 16 vCPUs (Intel Xeon).", "melt, quench and vibrations of the glass with PET-MAD, 6 runs (94 atoms): 1,644 to 1,760 s each on 4 vCPUs (AMD EPYC).", "r²SCAN relaxation of the glass in our DFT code, 6 runs (94 atoms): 402 to 1,306 s each on 16 vCPUs (AMD EPYC, Intel Xeon).", "levels of the glass in our DFT code, once with HSE06 and twice with dielectric-dependent PBE0, 6 runs (94 atoms): 404 to 981 s each on 16 vCPUs (AMD EPYC, Intel Xeon).", "melt and quench of the insulator on the channel with PET-MAD, 10 runs (270 atoms): 1,060 to 19,045 s each on 16 vCPUs (AMD EPYC).", "r²SCAN relaxation of the stack in our DFT code, 10 runs (366 atoms): 246 to 635 s each on 16 vCPUs (AMD EPYC, Intel Xeon)."]}